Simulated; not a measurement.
{"material": "amorphous Sb₂₁Ge₁₀Te₅₉Se₁₀", "nominal_atomic_percent": {"Ge": 10.0, "Sb": 21.0, "Se": 10.0, "Te": 59.0}, "how_its_cells_were_made": "A learned potential (a NEP) cooled 6 melts of about 100 atoms (starting temperature 1200 K) at 0.7 to 2.1 K/ps, under 0.3 GPa, and another, PET-MAD, annealed them. VASP, in r²SCAN+rVV10 without spin, then relaxed each glass's atoms and volume at 0 K. The melts were cooled under a load, which was chosen to bring six trial glasses near their measured densities. So fast a quench leaves more disorder than a real glass has, and the composition may really crystallise or unmix.", "cell": "Number 1 of 6. One cell's values scatter about the glass's.", "atoms_in_the_cell": {"Ge": 10, "Sb": 20, "Se": 10, "Te": 58}, "structure": {"method": "A learned potential's quench, last relaxed in r²SCAN+rVV10 by our DFT code.", "cubic_cell_side_angstrom": 14.99, "positions_angstrom": {"Ge": [[4.26, 0.08, 7.35], [7.49, 13.45, 6.14], [2.35, 1.62, 13.84], [7.53, 7.28, 3.91], [10.43, 13.26, 9.95], [12.23, 1.45, 5.32], [9.24, 9.52, 11.78], [4.68, 12.71, 4.74], [13.84, 13.72, 11.48], [2.52, 9.2, 8.05]], "Sb": [[5.66, 3.05, 10.97], [7.11, 12.07, 11.91], [4.27, 1.65, 2.22], [1.58, 5.59, 9.27], [9.94, 5.65, 11.92], [5.35, 3.83, 8.16], [0.26, 1.08, 2.41], [8.12, 1.4, 3.27], [2.51, 12.08, 10.3], [1.99, 4.88, 1.14], [11.72, 4.47, 8.11], [13.97, 4.32, 12.06], [12.97, 12.64, 2.9], [1.51, 1.26, 9.99], [10.17, 7.69, 0.62], [3.87, 10.33, 3.67], [11.5, 1.52, 1.34], [10.18, 4.87, 4.38], [9.59, 11.33, 1.69], [0.09, 9.87, 4.85]], "Se": [[10.11, 2.73, 5.91], [12.73, 10.71, 5.02], [6.14, 2.31, 4.79], [11.62, 14.67, 11.5], [10.91, 8.0, 12.76], [3.45, 14.74, 5.05], [7.92, 5.54, 5.5], [6.88, 13.31, 3.84], [14.95, 0.71, 12.23], [11.57, 9.95, 0.67]], "Te": [[14.8, 6.76, 13.49], [0.8, 9.39, 0.82], [13.12, 3.07, 3.32], [13.99, 3.14, 6.9], [14.78, 7.39, 2.47], [8.48, 5.21, 8.6], [0.22, 2.95, 14.95], [5.5, 12.07, 7.17], [7.79, 7.81, 9.91], [3.72, 7.02, 5.41], [5.39, 10.3, 10.54], [10.16, 12.6, 14.23], [12.9, 6.11, 0.76], [11.56, 4.0, 13.59], [13.78, 1.97, 9.44], [8.95, 3.73, 1.89], [11.3, 10.83, 10.56], [6.15, 5.82, 2.15], [14.72, 14.08, 4.57], [3.96, 9.25, 14.56], [2.97, 2.53, 7.41], [5.8, 5.76, 11.94], [4.25, 6.4, 8.74], [9.99, 8.14, 3.52], [1.9, 11.37, 6.55], [14.23, 11.73, 13.12], [1.88, 7.49, 11.48], [4.65, 11.38, 1.15], [4.34, 14.57, 10.39], [1.92, 12.42, 13.08], [6.94, 1.03, 6.91], [9.96, 12.49, 6.12], [3.87, 7.35, 2.54], [11.91, 6.62, 6.29], [2.51, 3.52, 11.42], [10.7, 14.58, 3.26], [0.88, 11.65, 2.61], [12.97, 6.12, 10.13], [7.81, 5.33, 13.8], [14.88, 12.98, 9.18], [8.84, 9.24, 7.72], [7.67, 9.28, 1.0], [6.93, 0.3, 0.8], [9.16, 0.27, 14.15], [2.37, 3.36, 3.54], [11.49, 8.83, 8.14], [7.91, 13.91, 9.76], [0.63, 9.66, 10.16], [0.31, 7.75, 7.46], [11.42, 14.16, 7.7], [1.25, 5.75, 5.66], [4.28, 3.47, 14.97], [5.09, 13.8, 12.98], [8.57, 3.04, 10.29], [13.6, 14.57, 0.58], [6.25, 9.26, 5.1], [6.55, 9.37, 13.34], [2.57, 14.72, 0.97]]}}, "density": {"method": "The volume that VASP's r²SCAN+rVV10 gave after the learned potential's quench.", "known_error": "It was about 4% under the measured density in 32 chalcogenide glasses and films.", "g_per_cm3": 5.6}, "thermal_conductivity": {"method": "Calculated by the harmonic theory of Allen and Feldman, in r²SCAN+rVV10 without spin, by our plane-wave PAW DFT code. That relaxed the cell's atoms again at its volume, to 0.003 eV/Å, and found its force constants by perturbation theory, at 300 eV and Γ. They were interpolated to 4×4×4 wavevectors, with the long-ranged forces of the Born charges. A mode's diffusivity sums its couplings to the others by the heat flux, and we gave that sum's delta function a Gaussian's standard deviation of 0.29 meV, which is four spacings of the lower half of the modes. The modes have Bose–Einstein statistics, and the structure is frozen at every temperature. Anharmonicity, the long free paths of sound waves, any electrons' heat and a film's interfaces are left out.", "known_error": "It usually reads low, and it failed its check on changes. For about 35 chalcogenide glasses and films at room temperature, it gave a median of about 0.75 of the measured value, and 0.6 to 1.15 for eight in ten. Most bulk selenides read about 0.7, as did Ge₂Sb₂Te₅, the best-measured film, while one laboratory's films and two Te-rich glasses mostly read high. It followed the changes among bulk Ge–Ga–Se glasses, but among like tellurides it did worse than assuming none. Other temperatures are unchecked, and many such glasses soften or crystallise below 600 K.", "at_300_k_w_per_m_k": 0.143, "along_x_y_and_z_at_300_k_w_per_m_k": [0.144, 0.142, 0.141], "by_temperature_w_per_m_k": {"100 K": 0.134, "150 K": 0.139, "200 K": 0.141, "250 K": 0.142, "300 K": 0.143, "400 K": 0.143, "500 K": 0.143, "600 K": 0.144}}, "dielectric_response": {"method": "Perturbation theory in r²SCAN+rVV10 by our DFT code, on one shifted k-point, with the ions' part from the harmonic modes at Γ. One soft mode can dominate that part in a cell.", "known_error": "These weren't checked against measurements, and defect levels in a quenched cell's gap can inflate them. In 99 chalcogenide cells the electronic constant was a median 6% above that of a method in VASP, and the static one 9%. In this cell, the program warned that the k-points may be too few for this response.", "electronic_dielectric_constant": 19.0, "static_dielectric_constant": 51.7, "mean_born_charges_e": {"Ge": 2.38, "Sb": 3.74, "Se": -2.73, "Te": -1.23}}, "notes_on_the_results": {"remarks": ["1 of the 6 melts showed Bragg peaks at first, and ended amorphous only when cooled again, faster."]}, "run_times": ["r²SCAN+rVV10 relaxation, perturbation theory with a field and Allen–Feldman sums in our DFT code (98 atoms): 2,889 s on 16 vCPUs (AMD EPYC)."]}